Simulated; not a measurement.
{"formula": "Ba2CdNpS5", "space_group": "Cmc2_1", "property": "refractive index and optical absorption", "method": {"name": "r²SCAN+rVV10 by independent particles, moved to HSE06's gap, without excitons, local fields, phonons or spin–orbit coupling", "program": "dft", "known_error": "We have no test on magnets, and in our tests on 54 other crystals with direct gaps over 1.2 eV, it missed the refractive index measured below the gap by 3% on average."}, "notes": ["Spin–orbit coupling, which is left out, splits a partly filled f shell, and may change the gap and this spectrum markedly.", "The onsets share the error of HSE06's gap. We have no test on such magnets, and in our tests on four magnetic dioxides of actinides HSE06 missed the measured gap by 0.3 eV on average.", "Coordinates of k are in the reciprocal axes of the conventional cell.", "The remaining notes are on the crystal's structure and ground state.", "A partly filled 5f shell has several states in r²SCAN, and a calculation can end in one that is up to 0.1 eV per atom above the lowest, with another gap and another ranking of the magnetic orders.", "The ground state's moments on neptunium are the spins alone, without the orbital moments that spin–orbit coupling brings. The real moments on neptunium, and their order, may be quite different, or they may vanish.", "r²SCAN puts the filled 5f levels of neptunium too high and the empty ones too low, so the real gap may be much wider than r²SCAN's.", "With spin–orbit coupling a gap in r²SCAN+rVV10 is usually too narrow, so it needn't be nearer the real one than the gap without.", "r²SCAN+rVV10 can choose the wrong magnetic order, or give one to a crystal that really has none."], "caution": "Some of these results are doubtful; see the notes after them.", "values": {"refractive_index_at_long_wavelengths": 2.32, "electronic_permittivity": 5.39, "refractive_index_at_589_nm": 2.45, "refractive_index_at_589_nm_by_polarisation": {"along a": 2.51, "along b": 2.47, "along c": 2.38}, "birefringence_at_long_wavelengths": 0.092, "birefringence_at_589_nm": 0.127, "abbe_number": null, "onset_of_direct_absorption_at_1_per_μm_eV": 2.61, "onset_above_band_gap_eV": 0.36, "onset_of_direct_absorption_at_10_per_μm_eV": 3.48, "direct_absorption_at_589_nm_per_μm": 0, "efficiency_of_an_ideal_solar_cell_0.5_μm_thick_by_direct_absorption_percent": 10.1}, "structure": {"cell": {"a": 4.178, "b": 17.809, "c": 12.864}, "sites": [["Ba", "4a", 0, 0.109, 0], ["Ba", "4a", 0, 0.1285, 0.376], ["Cd", "4a", 0, 0.457, 0.2366], ["Np", "4a", 0, 0.2076, 0.6721], ["S", "4a", 0, 0.0579, 0.6299], ["S", "4a", 0, 0.2862, 0.035], ["S", "4a", 0, 0.3076, 0.3117], ["S", "4a", 0, 0.3549, 0.6844], ["S", "4a", 0, 0.4955, 0.9144]], "relaxed_in": "r²SCAN+rVV10", "starting_structure": "a calculated one from the Alexandria database"}, "ground_state": {"method": "r²SCAN+rVV10", "program": "dft", "energy_above_hull_meV_per_atom": 0, "magnetic_order": "ferromagnetic", "kind_of_order_is_decided_in_this_method": false}, "notes_on_the_results": {"notes": ["Every transition is moved up by 1.24 eV, which makes the least direct gap 2.33 eV, as in HSE06. The band gap in HSE06 is 2.25 eV, and without phonons nothing is absorbed between the two.", "The transition across r²SCAN+rVV10's least direct gap, at the zone-boundary point k = (0.5, 0.5, 0), is forbidden or nearly so: its Kane energy 2|p|²/m is under 0.01 eV. The first transition at that point whose mean Kane energy is 1 eV or more lies 2.45 eV higher.", "The polarisations' onsets lie close together: their spread, from where one reaches 1 per μm to where all do, is 0.05 eV.", "Up to 9 eV, the mean ε₂, smoothed by 0.1 eV, has a peak of 7.4 at 7.7 eV.", "The mean index rises by 0.1603 from 656 to 486 nm, for an Abbe number of 9.1, which doesn't count, since the crystal absorbs at or near those wavelengths.", "Sunlight (AM1.5G) offers 9.8 mA/cm² above the band gap of 2.25 eV, of which a film 500 nm thick on a mirror, with no reflection at its front, absorbs 5.7 by direct transitions. With only the radiative loss of a perfect absorber with that gap, a film's efficiency would be 10.1%. That is as uncertain as the absorption near the edge.", "The shift exceeds the gap that it corrects, so the strength of the absorption near the edge is uncertain. Where that absorption is strong, the index is uncertain too, even at long wavelengths. In a magnet one shift for all transitions is crude, and those within an ion's own shell, which colour many such crystals, are missing. With Np, spin–orbit coupling could lower the edge by anything from almost nothing to about 1.2 eV, and no value from this spectrum is corrected for that. If p, d or f levels of Np form a band edge, spin–orbit coupling mixes them, which can brighten a weak or forbidden transition, though not one that parity forbids. r²SCAN+rVV10 misplaces the f levels of Np, so the transitions from or to them are unreliable.", "The remaining notes are on the crystal's structure and ground state.", "The magnetic order is undecided, since the lowest states are too close to rank with confidence.", "The gap depends on the order: in r²SCAN+rVV10 and on the same k-points, another state, with opposed spins and no net moment, has a gap that is 0.08 eV wider."]}, "run_times": {"this_property": ["HSE06 single point with band energies (18 atoms, 20 k-points, bands at 5 k-points, spin-polarised): 18 min on 16 vCPUs (Intel Xeon).", "HSE06 single point with band energies (18 atoms, 20 k-points, bands at 5 k-points, spin-polarised): 6.6 min on 32 vCPUs (Intel Xeon).", "PBEsol+U single point, 2 runs (18 atoms, 10 k-points, spin-polarised): 76 to 77 s each on 4 vCPUs (Intel Xeon).", "PBEsol+U search for the lowest filling of the orbitals (18 atoms, 10 k-points, spin-polarised, light settings): 9.9 min on 4 vCPUs (Intel Xeon).", "r²SCAN+rVV10 single point with independent-particle optics, 2 runs (18 atoms, 160 k-points, spin-polarised): 9.4 min (1 k-point for the optics, 72 empty bands) and 46 min (130 empty bands, k·p interpolation between the k-points) on 16 vCPUs (Intel Xeon).", "Together these used 24 vCPU-hours."]}}